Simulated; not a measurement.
{"formula": "LaPdZn6", "space_group": "P4/mmm", "property": "relaxed structure and formation energy", "method": {"name": "r²SCAN", "program": "dft", "known_error": "On alloys and other crystals with few anions or none in our tests, it missed measured formation enthalpies by 0.05 eV per atom and volumes by 1.5% on average. Its competing phases and elements may have used any of our builds. Put on one zero, their energies agreed within 0.13 meV per atom in nine of ten, but about one magnetic run in fifty ended in another state."}, "notes": ["A learned potential took the relaxation's first steps, and DFT finished it. No distortion of lower symmetry was looked for, except any that an order of spins or orbitals brings, so the crystal may be unstable against one.", "The hull is built from a list of measured and predicted phases of these elements, in the same method. Most of those were relaxed by a learned potential and then loosely by DFT, which in a few left the potential's cell as it was.", "In our tests the cohesive energies of 22 transition metals missed by 0.4 eV per atom on average, and a compound carries its elements' errors in proportion.", "The states at the Fermi level are averaged over about 0.1 eV.", "A label such as Zn1 counts that element's sites, in the structure's order.", "The formation energy is relative to double hcp La, fcc Pd (ferromagnetic in r²SCAN, unlike the real metal; the moments lower that metal by about 10 meV per Pd atom) and hcp Zn.", "Our list of phases has no other structure of this formula, so none was compared."], "values": {"formation_energy_eV_per_atom": -0.326, "energy_above_hull_meV_per_atom": 102, "cohesive_energy_eV_per_atom": 2.43, "band_gap_eV": 0.0, "states_at_fermi_level_per_eV_per_atom": 0.5, "unenhanced_sommerfeld_coefficient_mJ_per_K2_per_mol_of_atoms": 1.18, "density_g_per_cm3": 7.19, "volume_Å3_per_atom": 18.41, "magnetic_order": "none", "dimensions_of_bonding": 3, "is_polar": false, "nearest_neighbours_Å": {"Zn–Zn": 2.43, "Pd–Zn": 2.56, "La–Zn": 3.33}, "neighbours": {"La": "16 Zn at 3.33 Å", "Pd": "8 Zn at 2.56 Å [cube]", "Zn1": "5 Zn (1 at 2.43 and 4 at 2.54 Å) and 4 La at 3.33 Å", "Zn2": "7 Zn (2 at 2.54, 1 at 2.65 and 4 at 3.10 Å), 2 Pd at 2.56 Å and 2 La at 3.33 Å"}, "shortest_distances_of_other_pairs_Å": {"La–Pd": 3.83}, "lowest_mixture_of_other_formulas": [{"formula": "La3Zn22", "space_group": "I4_1/amd", "share_of_atoms": 0.521, "formation_energy_eV_per_atom": -0.314, "structure_is_from": "the Materials Project"}, {"formula": "LaPd2Zn4", "space_group": "P4_2/mnm", "share_of_atoms": 0.379, "formation_energy_eV_per_atom": -0.586, "structure_is_from": "Alexandria"}, {"formula": "LaPd2Zn9", "space_group": "I4_1/amd", "share_of_atoms": 0.1, "formation_energy_eV_per_atom": -0.424, "structure_is_from": "Alexandria"}], "energy_above_that_mixture_meV_per_atom": 102}, "structure": {"cell": {"a": 4.385, "c": 7.659}, "sites": [["La", "1a", 0, 0, 0], ["Pd", "1b", 0, 0, 0.5], ["Zn", "2h", 0.5, 0.5, 0.1584], ["Zn", "4i", 0, 0.5, 0.3271]], "relaxed_in": "r²SCAN", "before_relaxation": {"source": "a calculated one from the Alexandria database", "space_group": "P4/mmm", "cell": {"a": 4.422, "c": 7.781}, "sites": [["La", "1a", 0, 0, 0], ["Pd", "1b", 0, 0, 0.5], ["Zn", "2h", 0.5, 0.5, 0.1561], ["Zn", "4i", 0, 0.5, 0.3258]]}}, "notes_on_the_results": {"notes": ["No lower state came from starting with parallel or opposed spins."]}, "run_times": {"relaxation_and_ground_state": ["The learned potential PET-MAD, first guess at the structure, which DFT may not use (8 atoms): 9 s on 4 vCPUs (Intel Xeon).", "r²SCAN single point, 10 runs: from 12 s (8 atoms, 216 k-points, light settings) to 52 s (16 atoms, 128 k-points, spin-polarised, light settings) on 4 vCPUs (Intel Xeon), summing to 4.7 min.", "r²SCAN single point (16 atoms, 108 k-points, spin-polarised, light settings): 13 s on 16 vCPUs (Intel Xeon).", "r²SCAN relaxation (8 atoms, 294 k-points, 5 steps): 24 s on 4 vCPUs (Intel Xeon).", "r²SCAN single point with band energies (8 atoms, 294 k-points, bands at 160 k-points): 19 s on 4 vCPUs (Intel Xeon).", "Together these used 26 vCPU-minutes."]}}